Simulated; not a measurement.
{"formula": "Al4V2O9", "space_group": "P-3c1", "property": "Bader charges", "method": {"name": "r²SCAN+U (U = 1 eV on V), with Bader's analysis of the density", "program": "our DFT code", "known_error": "In our tests on over 100 crystals, our DFT code's and VASP's mean charges of an element differed by 0.01 e in the median, and by about 0.3 e at most, in perchlorates, where our DFT code's match a calculation with all the electrons."}, "notes": ["Sites are numbered by element in the order of the structure's list, and are given only where an element's atoms differ by 0.05 e or more.", "A Bader charge is not an oxidation state: in a salt it's usually smaller, and in an alloy it also counts how the atoms share the space.", "Our own script averages the atoms' charges, and gives any maximum of the density on a bond between two like atoms of a non-metal or metalloid to those atoms.", "The remaining notes are on the crystal's structure and ground state.", "In our tests on oxides, the gap in r²SCAN with a U missed measured ones by 0.5 eV on average, and was about as often too wide as too narrow.", "r²SCAN+U can choose the wrong magnetic order, or give one to a crystal that really has none."], "structure": {"cell": {"a": 4.873, "c": 13.247}, "sites": [["Al", "4d", "1/3", "2/3", 0.018], ["Al", "4d", "1/3", "2/3", 0.3158], ["V", "4c", 0, 0, 0.1458], ["O", "6f", 0.3191, 0, 0.25], ["O", "12g", 0.027, 0.3766, 0.9185]], "relaxed_in": "r²SCAN+U (U = 1 eV on V)", "starting_structure": "a calculated one from the Alexandria database"}, "values": {"mean_charges_e": {"Al": 2.59, "V": 1.95, "O": -1.58}, "charges_of_unlike_sites_e": {"O1": -1.54, "O2": -1.6}, "mean_basin_volumes_Å3": {"Al": 3.2, "V": 7.8, "O": 12.0}}, "ground_state": {"method": "r²SCAN+U", "program": "our DFT code", "energy_above_hull_meV_per_atom": 36, "magnetic_order": "antiferromagnetic"}, "run_times": {"this_property": ["Our DFT code, r²SCAN+U single point with Bader charges (60 atoms, 72 k-points, spin-polarised): 56 s on 16 vCPUs (AMD EPYC)."]}}